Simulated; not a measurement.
{"formula": "Na7O2I3", "space_group": "Cmmm", "property": "refractive index and optical absorption", "method": {"name": "r²SCAN+rVV10 by independent particles, moved to HSE06's gap, without excitons, local fields, phonons or spin–orbit coupling", "program": "dft", "known_error": "In our tests on 54 crystals with direct gaps over 1.2 eV, it missed the refractive index measured below the gap by 3% on average, while Abbe numbers were about a quarter too high, and absorption near the edge was often only half the measured."}, "notes": ["Local fields would lower the index and the absorption most for light polarised perpendicular to its layers. In our tests on four layered semiconductors, that index less the one within the layers was 0.2 to 0.6 too high, so a large birefringence may be half the real one, and a small one many times too small or of the wrong sign. If p, d or f levels of I form a band edge, spin–orbit coupling mixes them, which can shrink the spread between polarisations.", "The onsets share the error of HSE06's gap. In our tests on 150 semiconductors to which it gave 1 to 4 eV, HSE06 missed the measured gap by 0.3 eV on average, and was up to about 1 eV too narrow in ionic ones.", "The remaining notes are on the crystal's structure and ground state.", "The gap in r²SCAN+rVV10 is typically 20 to 30% too narrow, by our tests."], "caution": "The crystal's structure or ground state is in some doubt; see the notes after the results.", "values": {"refractive_index_at_long_wavelengths": 1.79, "electronic_permittivity": 3.2, "refractive_index_at_589_nm": 1.84, "refractive_index_at_589_nm_by_polarisation": {"along a": 1.84, "along b": 1.84, "along c": 1.85}, "birefringence_at_long_wavelengths": 0.01, "birefringence_at_589_nm": 0.01, "abbe_number": 21, "onset_of_direct_absorption_at_1_per_μm_eV": 3.45, "onset_above_band_gap_eV": 0.06, "onset_of_direct_absorption_at_10_per_μm_eV": 4.76, "direct_absorption_at_589_nm_per_μm": 0, "efficiency_of_an_ideal_solar_cell_0.5_μm_thick_by_direct_absorption_percent": 1.5}, "structure": {"cell": {"a": 4.616, "b": 26.445, "c": 4.572}, "sites": [["Na", "2a", 0, 0, 0], ["Na", "4i", 0, 0.1729, 0], ["Na", "4i", 0, 0.4113, 0], ["Na", "4j", 0, 0.0888, 0.5], ["O", "4i", 0, 0.0879, 0], ["I", "2c", 0.5, 0, 0.5], ["I", "4j", 0, 0.3188, 0.5]], "relaxed_in": "r²SCAN+rVV10", "starting_structure": "a calculated one from the Alexandria database"}, "ground_state": {"method": "r²SCAN+rVV10", "program": "dft", "energy_above_hull_meV_per_atom": 24, "magnetic_order": "none"}, "notes_on_the_results": {"notes": ["Every transition is moved up by 0.77 eV, which makes the least direct gap 3.38 eV, as in HSE06. That is also its band gap.", "The transition across r²SCAN+rVV10's least direct gap, at Γ, is allowed: its Kane energy 2|p|²/m is 1.54 eV, as a mean over polarisations (2.3 along a, 0.00 along b and 2.3 along c). That is summed over the 2 transitions within about 0.03 eV of the lowest. Another strong transition lies only 0.11 eV higher, and isn't counted.", "Some polarisation reaches 1 per μm at 3.41 eV, and at 3.51 eV all of them do, a spread of 0.10 eV. By axis, it is first reached at 3.42 eV along a, 3.51 eV along b and 3.41 eV along c.", "Up to 10 eV, the mean ε₂, smoothed by 0.1 eV, has peaks of 2.9 at 6.2 eV and 6.8 at 8.0 eV.", "The remaining notes are on the crystal's structure and ground state.", "Another structure of this formula, one from OQMD in space group I4/mmm, lies 24 meV per atom below the crystal."]}, "run_times": {"this_property": ["HSE06 single point with band energies (12 atoms, 30 k-points, bands at 4 k-points): 15 s on 16 vCPUs (Intel Xeon).", "r²SCAN+rVV10 single point with independent-particle optics (12 atoms, 72 k-points, 36-point k-mesh for the optics, 115 bands, k·p interpolation between the k-points): 2.4 min on 4 vCPUs (Intel Xeon).", "r²SCAN+rVV10 single point with independent-particle optics (12 atoms, 72 k-points, 1 k-point for the optics, 24 empty bands): 44 s on 4 vCPUs (Intel Xeon).", "Together these used 17 vCPU-minutes."]}}